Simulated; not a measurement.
{"formula": "Mg6TiO8", "space_group": "Fm-3m", "property": "point defect", "of": {"defect": "O vacancy", "site": ["O", "24e", 0.2319, 0, 0]}, "method": {"name": "HSE06 supercell at one k-point, with the atoms held where r²SCAN left them after a search in PBEsol, and corrected for its size", "program": "VASP 6.6.1, with our DFT code for the band gap and the permittivities, and pydefect 0.10.1 for the correction", "known_error": "Seven anion vacancies' levels were 0.5 eV from measured ones on average."}, "notes": ["Charges from +2 to 0 were calculated, in a supercell of 90 atoms whose images lie 10.3 Å apart. There, at one mean-value k-point, away from Γ, VASP relaxed seven defect structures with PBEsol, and then, with r²SCAN, the best at each charge that the defect held. A relaxation stops, often at its first step in the second functional, once it is predicted to gain under 4 meV more in the first or 8 meV in the second, and that gain is counted. One that runs out of steps may have up to 50 meV left. The size correction (after Kumagai and Oba) uses a static permittivity of 11.9. Of two sites it is on the one that is lowest at a charge of +2, by 1.31 eV in PBEsol. Its other charges were started only there, and on another site its levels may differ.", "In such a compound of Ti, HSE06's gap may be too wide as well as too narrow, and the levels' depths err with it.", "The remaining notes are on the crystal's structure and ground state.", "In a wide-gap oxide of Ti, V, Nb, Ta, Mo or W, the gap in r²SCAN is typically 0 to 15% below the measured edge of absorption, by our tests."], "caution": "Some of these results are doubtful; see the notes after them.", "values": {"host_band_gap_eV": 5.47, "stable_charges": [2, 1, 0], "further_charges_may_be_stable": true, "transition_levels": [{"charges": "+2/+1", "above_valence_band_eV": 3.01, "below_conduction_band_eV": 2.46}, {"charges": "+1/0", "above_valence_band_eV": 3.95, "below_conduction_band_eV": 1.52}]}, "structure": {"cell": {"a": 8.427}, "sites": [["Mg", "24d", 0, 0.25, 0.25], ["Ti", "4a", 0, 0, 0], ["O", "8c", 0.25, 0.25, 0.25], ["O", "24e", 0.2319, 0, 0]], "relaxed_in": "r²SCAN", "starting_structure": "a calculated one, made by putting other elements into a structure from the Materials Project or the Crystallography Open Database and relaxing it with the learned potential PET-OMat"}, "ground_state": {"method": "r²SCAN", "program": "our DFT code", "energy_above_hull_meV_per_atom": 32, "magnetic_order": "none"}, "notes_on_the_results": {"notes": ["VASP then ran HSE06 on three of the defect's structures and on the perfect cell, with the atoms held. Those are the states that were stable in r²SCAN or might become so, and the hybrid hasn't tested any other charge. The valence-band top is the perfect cell's highest level, moved by r²SCAN's step from its k-point to the true top, and the gap of 5.5 eV is HSE06's by our DFT code.", "As the Fermi level rises through the gap, the defect's charge goes from +2 to +1, then 0. (+2/+1) lies 3.01 eV above the valence-band top and 2.46 eV below the conduction-band bottom. (+1/0) lies 3.95 eV above the valence-band top and 1.52 eV below the conduction-band bottom. No negative state was found to be stable in the gap.", "Counting from the valence-band top, the study from r²SCAN's energies, in the same gap, has (+2/+1) at 3.01 eV; (+1/0) at 4.03 eV.", "At a charge of +2, its nearest Ti (at first 1.95 Å away) moves about 0.25 Å outwards, and its 4 nearest Mg (at first 2.11 Å away) move about 0.25 Å outwards. At a charge of +1, with one unpaired electron and 41% of the atoms' spin on one Ti, its nearest Ti (at first 1.95 Å away) moves about 0.1 Å outwards, and its 4 nearest Mg (at first 2.11 Å away) move about 0.1 Å outwards. At a charge of 0, its nearest Ti (at first 1.95 Å away) moves by under 0.05 Å on average, and its 4 nearest Mg (at first 2.11 Å away) move about 0.05 Å outwards.", "No run was made at a negative charge, since the search stops where PBEsol shows no level of the defect's own for more electrons, so such a state isn't ruled out."]}, "run_times": {"this_property": ["Our DFT code, r²SCAN single point (15 atoms, 4×4×4 k-mesh): 7 s on 4 vCPUs (AMD EPYC).", "Our DFT code, HSE06 single point with band energies (15 atoms, 4×4×4 k-mesh, bands at 1 k-point): 16 s on 16 vCPUs (AMD EPYC).", "Our DFT code, r²SCAN single point with band energies (15 atoms, 5×5×5 k-mesh, bands at 4 k-points): 6 s on 4 vCPUs (AMD EPYC).", "Our DFT code, r²SCAN DFPT Γ-point phonons, permittivity and Born charges with their ground state (15 atoms, 4×4×4 k-mesh, further k-points of its own for the field's response): 20 s on 16 vCPUs (AMD EPYC).", "pydefect, finite-size charge corrections, 9 runs: 2 to 3 s each on 4 vCPUs, summing to 23 s.", "Its runs, timed or not, include those on the perfect crystal, and the semilocal search for the defect's structures."]}}